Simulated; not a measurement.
{"formula": "La6SnBi", "space_group": "P4/mmm", "property": "surface energy and work function", "of": {"face": "(0 0 1)", "terminations": ["2 La, with LaSn at 2.49 Å beneath it as cut", "LaBi, with 2 La at 2.57 Å beneath it as cut"]}, "method": {"name": "r²SCAN on a slab", "program": "dft", "known_error": "In our r²SCAN tests, work functions were 0.2 eV too low on average and up to 0.7 (37 faces of 16 crystals), and five elements' mean surface energies within 21% of measurement; compounds' are untested."}, "notes": ["The surface stress is rough: in our test on one face of a metal, it went from 0.8 to 1.9 N/m with the mesh and the thickness.", "The cut breaks 15.7 La–Bi (3.60 Å) and 15.7 La–La (3.60 Å) bonds per nm², for the two new faces together.", "The slab's two sides differ, so its energy and stress are their means, and any pair of numbers is in the order of the terminations.", "The slab is bare and stoichiometric. A learned potential (PET-OMat) chose its cut and starting positions, from which r²SCAN relaxed it, with its middle held. A reconstruction may have been missed, and no other thickness was tried.", "The values leave out spin–orbit coupling."], "structure": {"cell": {"a": 5.055, "c": 10.117}, "sites": [["La", "1a", 0, 0, 0], ["La", "1b", 0, 0, 0.5], ["La", "4i", 0, 0.5, 0.246], ["Sn", "1c", 0.5, 0.5, 0], ["Bi", "1d", 0.5, 0.5, 0.5]], "relaxed_in": "r²SCAN", "starting_structure": "a calculated one from the Alexandria database", "slab": {"atoms": 16, "thickness_A": 20.2, "surface_cell": {"a": 5.05, "b": 5.05, "gamma": 90.0}}}, "values": {"mean_surface_energy_J_per_m2": 0.72, "work_function_eV": [2.91, 2.63], "mean_tensile_surface_stress_averaged_over_directions_N_per_m": 1.5, "outer_atoms_move_out_from_slab_middle_A": [{"La": -0.07}, {"La": 0.25, "Bi": -0.03}]}, "ground_state": {"method": "r²SCAN", "program": "dft", "energy_above_hull_meV_per_atom": 40, "magnetic_order": "none"}, "run_times": {"this_property": ["The learned potential PET-OMat, first guess at the structure, which DFT may not use (8 atoms): 12 s on 4 vCPUs (AMD EPYC).", "The learned potential PET-OMat, screening and relaxations of candidate slabs, 3 runs (at most 112 atoms): from 27 s (1 face) to 3.6 min (13 faces) on 16 vCPUs (AMD EPYC), summing to 5.0 min.", "r²SCAN relaxation in a fixed cell, 4 runs (cell with vacuum): from 55 s (16 atoms, 64 k-points, 5 steps) to 15 min (48 atoms, 16 k-points, 9 steps) on 16 vCPUs (Intel Xeon), summing to 22 min.", "r²SCAN single point, 5 runs: from 63 s (16 atoms, 121 k-points, cell with vacuum) to 5.7 min (48 atoms, 30 k-points, cell with vacuum) on 16 vCPUs (Intel Xeon), summing to 12 min.", "r²SCAN single point, 3 runs (8 atoms): from 41 s (847 k-points) to 1.7 min (825 k-points) on 4 vCPUs (Intel Xeon), summing to 3.7 min.", "Together these used 10 vCPU-hours.", "These runs were for 4 cuts of its faces together."]}}